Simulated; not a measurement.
{"formula": "VN", "space_group": "Fm-3m", "property": "sound speeds, the Debye temperature, and rough estimates of the thermal conductivity", "method": {"name": "Christoffel's equation for sound, starting from the crystal as relaxed in r²SCAN+D3", "program": "dft", "in_general": "The elastic constants, from strained cells in the ground state's own method, give the speeds and the Debye temperature. Cahill's model gives the conductivity of a glass, and Slack's formula a rough one for the crystal, with no scattering calculated and the anharmonicity guessed from Poisson's ratio. In our test on 51 measured crystals, with r²SCAN's elastic constants, Slack's was typically off by a factor of 2.6, either way. The ground state's own program gives the stresses. Our own scripts fit the elastic constants to them, and apply the published formulas."}, "caution": "Some of these results are doubtful; see the notes after them.", "values": {"longitudinal_sound_speed_of_a_polycrystal_in_km/s": null, "shear_sound_speed_of_a_polycrystal_in_km/s": null, "Debye_mean_of_the_sound_speeds_in_km/s": null, "highest_sound_speed_in_any_direction_in_km/s": null, "lowest_sound_speed_in_any_direction_in_km/s": null, "acoustic_impedance_of_a_polycrystal_in_MRayl": null, "Debye_temperature_from_the_elastic_constants_in_K": null, "least_lattice_thermal_conductivity_at_300_K_by_Cahill's_model_in_W/(m_K)": null, "lattice_thermal_conductivity_at_300_K_by_Slack's_formula_in_W/(m_K)": null}, "structure": {"cell": {"a": 4.128}, "sites": [["V", "4a", 0, 0, 0], ["N", "4b", 0.5, 0.5, 0.5]], "relaxed_in": "r²SCAN+D3", "starting_structure": "a measured one from the Crystallography Open Database"}, "notes_on_the_results": {"notes": ["Sound, from the elastic constants by the DFT code's r²SCAN+D3: not settled. A strained cell lies 0.6 meV per atom lower than it would if its stress were linear in the strain, so the stresses give no reliable elastic constants. That can happen where a strain lets an open shell's orbitals or spins settle into another state, or where the crystal is near an instability."]}, "run_times": {"this_calculation": ["r²SCAN+D3 relaxation in a fixed cell for the elastic constants, 5 runs (4 atoms, 11,250 k-points, spin-polarised, 1 step): 30 s to 2.1 min each on 16 vCPUs (Intel Xeon), summing to 6.5 min."]}}